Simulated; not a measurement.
{"formula": "SrCu4Sb2", "space_group": "P4_2/mnm", "property": "Mössbauer parameters", "of": {"nucleus": "121Sb"}, "method": {"name": "r²SCAN", "program": "dft", "known_error": "In our tests its isomer shifts missed 16 measured ones by 0.5 mm/s on average, and its quadrupole couplings missed 83 measured ones of various elements, three of them Sb's, by 10% in the median."}, "notes": ["The parameters are for atoms at rest. Velocities are for the γ ray of 37.13 keV. The coupling is eQVzz, for the ground level's tabulated quadrupole moment Q of −543 mb (Stone, IAEA, INDC(NDS)-0833, 2021).", "The isomer shift is against InSb, from the density at the nucleus by a straight line that is fitted to the measured shifts of 16 sites. In our tests that line put InSb itself at +0.47 mm/s, and not at zero. How well it ranks similar crystals hasn't been tested.", "Spin–orbit coupling is left out, which can move the gradients at and beside Sb. In our tests it moved some heavy elements' by next to nothing, and Bi's in Bi₂Se₃ by over half."], "values": {"sites": {"Sb": {"isomer_shift_mm_per_s": 1.26, "quadrupole_coupling_mm_per_s": 11.9, "Vzz_1e21_V_per_m2": -27.1, "asymmetry": 0.57, "Vzz_axis": "at right angles to c"}}}, "structure": {"cell": {"a": 8.098, "c": 4.075}, "sites": [["Sr", "2a", 0, 0, 0], ["Cu", "8i", 0.1367, 0.5768, 0], ["Sb", "4f", 0.2772, 0.2772, 0]], "relaxed_in": "r²SCAN", "starting_structure": "a guess, made by putting other elements into a known structure and scaling its cell"}, "ground_state": {"method": "r²SCAN", "program": "dft", "energy_above_hull_meV_per_atom": 116, "magnetic_order": "none"}, "notes_on_the_results": {"notes": ["By Löwdin's projections, Sb's valence shell holds 1.57 s and 4.06 p electrons, of which the p orbital along the axis of Vzz holds 1.48 electrons, and the two across it 1.29 each on average. These counts move charge from anions to cations, so they compare only between sites with like neighbours, and to about 0.03 electron. In our tests an imbalance of under 0.2 electron followed the gradient poorly. In a few test crystals an s electron was worth about −19 mm/s of shift, and a p electron +1.", "The remaining notes are on the crystal's structure and ground state.", "Another structure of this formula, one built by analogy with a form of SrAg₄Sb₂, in space group R-3m, lies 52 meV per atom below the crystal."]}, "run_times": {"this_property": ["r²SCAN single point with electric field gradients (14 atoms, 704 k-points): 16 s on 16 vCPUs (Intel Xeon).", "r²SCAN single point with electric field gradients (14 atoms, 350 k-points): 25 s on 4 vCPUs (AMD EPYC).", "r²SCAN single point (14 atoms, 350 k-points): 38 s on 4 vCPUs (AMD EPYC).", "Together these used 8.5 vCPU-minutes."]}}